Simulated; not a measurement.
{"formula": "NiPd4Zn", "space_group": "P4/mmm", "property": "altermagnetism and spin splitting", "method": {"name": "r²SCAN", "program": "dft", "known_error": "Its classing of a given order agreed with a second analysis for all 137 antiferromagnets in our tests, so it is as sure as the calculated order and structure."}, "notes": ["The remaining notes are on the crystal's structure and ground state.", "r²SCAN can give a metal moments that are too large, or that the real one lacks, and can choose the wrong order."], "caution": "The crystal's structure or ground state is in some doubt; see the notes after the results.", "values": {"is_altermagnet": false, "largest_spin_moment_within_a_sphere_μB": 1.12}, "structure": {"cell": {"a": 2.825, "c": 10.477}, "sites": [["Ni", "1a", 0, 0, 0], ["Pd", "2g", 0, 0, 0.342], ["Pd", "2h", 0.5, 0.5, 0.1536], ["Zn", "1d", 0.5, 0.5, 0.5]], "relaxed_in": "r²SCAN", "starting_structure": "a calculated one from the Alexandria database"}, "ground_state": {"method": "r²SCAN", "program": "dft", "energy_above_hull_meV_per_atom": 16, "magnetic_order": "antiferromagnetic", "kind_of_order_is_decided_in_this_method": false}, "notes_on_the_results": {"notes": ["In the calculated order, spins are parallel out to 10.19 Å, and opposed in all of the Ni–Ni pairs at 10.48 Å and in all at 10.85 Å. The real crystal's pattern can be another.", "It isn't an altermagnet, since a translation takes one spin's atoms to the other's, which makes the two spins' bands the same at every k-point. None of the orders that were searched is one.", "The remaining notes are on the crystal's structure and ground state.", "The magnetic order is undecided, since the lowest states are too close to rank with confidence."]}}